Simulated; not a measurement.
{"formula": "LaIr2B2C", "space_group": "I4/mmm", "property": "relaxed structure and formation energy", "method": {"name": "r²SCAN", "program": "dft", "known_error": "On alloys and other crystals with few anions or none in our tests, it missed measured formation enthalpies by 0.05 eV per atom and volumes by 1.5% on average. Its competing phases and elements may have used one too. Put on one zero, their energies agreed within 0.13 meV per atom in nine of ten, but about one magnetic run in fifty ended in another state."}, "notes": ["A learned potential took the relaxation's first steps, and DFT finished it. No distortion of lower symmetry was looked for, except any that an order of spins or orbitals brings, so the crystal may be unstable against one.", "The values with spin–orbit coupling rest on a further run, with no atom moved. All the others leave it out.", "The hull is built from a list of measured and predicted phases of these elements, in the same method. Most of those were relaxed by a learned potential and then loosely by DFT, which in a few left the potential's cell as it was.", "In our tests the cohesive energies of 22 transition metals missed by 0.4 eV per atom on average, and a compound carries its elements' errors in proportion.", "The states at the Fermi level are averaged over about 0.1 eV.", "Our list of phases has no other structure of this formula, so none was compared."], "structure": {"cell": {"a": 3.875, "c": 10.494}, "sites": [["La", "2a", 0, 0, 0], ["Ir", "4d", 0, 0.5, 0.25], ["B", "4e", 0, 0, 0.3555], ["C", "2b", 0, 0, 0.5]], "relaxed_in": "r²SCAN", "before_relaxation": {"source": "a calculated one from the Materials Project", "space_group": "I4/mmm", "cell": {"a": 3.894, "c": 10.513}, "sites": [["La", "2a", 0, 0, 0], ["Ir", "4d", 0, 0.5, 0.25], ["B", "4e", 0, 0, 0.3557], ["C", "2b", 0, 0, 0.5]]}}, "values": {"formation_energy_eV_per_atom": -0.639, "energy_above_hull_meV_per_atom": 68, "cohesive_energy_eV_per_atom": 7.0, "band_gap_eV": 0.0, "states_at_fermi_level_per_eV_per_atom": 0.37, "unenhanced_sommerfeld_coefficient_mJ_per_K2_per_mol_of_atoms": 0.88, "density_g_per_cm3": 11.74, "volume_Å3_per_atom": 13.13, "magnetic_order": "none", "formation_energy_with_spin_orbit_eV_per_atom": -0.634, "band_gap_with_spin_orbit_eV": 0.0, "states_at_fermi_level_with_spin_orbit_per_eV_per_atom": 0.38, "dimensions_of_bonding": 3, "is_polar": false, "nearest_neighbours_Å": {"B–C": 1.52, "Ir–B": 2.23, "La–C": 2.74}, "neighbours": {"La": "4 C at 2.74 Å, 10 B (8 at 3.13 and 2 at 3.73 Å), 8 Ir at 3.26 Å and 4 La at 3.87 Å", "Ir": "4 B at 2.23 Å, 4 Ir at 2.74 Å and 4 La at 3.26 Å [IrB₄ tetrahedron, angles 104 to 121°]", "B": "1 C at 1.52 Å and 4 Ir at 2.23 Å", "C": "2 B at 1.52 Å (180° apart) and 4 La at 2.74 Å"}, "lowest_mixture_of_other_formulas": [{"formula": "LaIr2B2", "space_group": "Fddd", "share_of_atoms": 0.833, "formation_energy_eV_per_atom": -0.848, "structure_is_by_analogy": true}, {"formula": "C", "share_of_atoms": 0.167}], "energy_above_that_mixture_meV_per_atom": 68}, "notes_on_the_results": {"notes": ["Through its 4 C, La shares edges with 4 La, and corners with 4 La (La–C–La 180°). That count leaves out Ir and B.", "The formation energy is relative to double hcp La, fcc Ir, α-rhombohedral B and graphite.", "The relaxed crystal is itself among the listed phases, one from the Materials Project, and the Materials Project or the COD lists a sample in its space group.", "No lower state came from starting with parallel spins."]}, "run_times": {"relaxation_and_ground_state": ["r²SCAN single point, 5 runs (6 atoms): from 4 s (128 k-points, spin-polarised) to 9 s (1,125 k-points) on 4 vCPUs, summing to 33 s.", "r²SCAN relaxation (6 atoms, 512 k-points, 5 steps): 10 s on 4 vCPUs (AMD EPYC).", "r²SCAN relaxation (6 atoms, 1,125 k-points, 4 steps): 8 s on 16 vCPUs (AMD EPYC).", "r²SCAN single point with band energies (6 atoms, 576 k-points, bands at 284 k-points): 13 s on 4 vCPUs (AMD EPYC).", "r²SCAN single point with density of states (6 atoms, 243 k-points, 1,944-point k-mesh for the density of states): 5 s on 4 vCPUs (AMD EPYC).", "r²SCAN+SOC single point with density of states (6 atoms, 243 k-points, 1,944-point k-mesh for the density of states): 10 s on 16 vCPUs (AMD EPYC).", "Together these used 8.9 vCPU-minutes."]}}